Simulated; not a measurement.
{"formula": "CaMgIn", "space_group": "P4/nmm", "property": "optical response and colour of a metal", "method": {"name": "r²SCAN", "program": "dft", "known_error": "In our tests on 21 metals, its reflectance near 633 nm missed the measured one by 4 percentage points in the median, but by 19 to 28 in copper, TiN and AuAl₂, and in an earlier test by 38 in VN."}, "notes": ["The spectrum is that of independent particles, without local fields or spin–orbit coupling. The free electrons' damping isn't calculated, but taken as 0.1 eV. The transitions between bands are smeared by 0.1 eV, and their lifetimes, which would smooth peaks and dips, are left out.", "A reflectance is a flat surface's at normal incidence, and the colour is that of its mirror reflection in daylight. They and ε are means over polarisations. The film is free-standing and has that mean ε, and the sunlight is AM1.5G. The sphere is far smaller than the wavelength, and a value for a range is a mean over photon energy. The dip is the lowest clear local minimum from 390 to 750 nm, and its place is only rough.", "The lowest plasmon is taken as the first energy at which ε₁ rises through zero with an ε₂ under 2, or under 5 if that zero is sharp. The strongest peak of energy loss can lie far higher. Over 8 eV ε₁ often grazes zero, so the plasmon can be many eV wide, and another zero could have counted. Its energy hasn't been tested against measurement."], "values": {"unscreened_plasma_energy_of_free_electrons_eV": 4.33, "least_unscreened_plasma_energy_over_polarisations_eV": 1.97, "polarisation_of_plasmon_and_onset": "across c", "lowest_plasmon_eV": 10.97, "interband_onset_eV": null, "reflectance_percent": {"450 nm": 55, "550 nm": 71, "633 nm": 71, "650 nm": 70}, "permittivity_at_633_nm": {"ε1": -15, "ε2": 23}, "dip_in_reflectance": {"wavelength_nm": 410, "reflectance_percent": 46}, "interband_ε2": {"0.5 eV": 38, "0.75 eV": 20, "1 eV": 15, "1.25 eV": 27, "1.5 eV": 29, "2 eV": 20, "3 eV": 7.6, "5 eV": 3.7}, "plasmonic_quality_−ε1/ε2_at_633_nm": 0.67, "colour_CIELAB": {"L*": 87, "a*": -3, "b*": 13, "C*": 13}, "sunlight_absorbed_by_an_opaque_piece_percent": 36, "daylight_through_a_10_nm_film_percent": 29, "width_of_hyperbolic_range_eV": 0.28, "absorption_of_a_small_sphere_in_water_um2_per_um3": {"400 to 700 nm": 24, "700 to 1350 nm": 5.2}, "mean_interband_ε2_from_800_to_2500_nm": 24}, "structure": {"origin_choice": 2, "cell": {"a": 4.518, "c": 8.211}, "sites": [["Ca", "2c", 0.25, 0.25, 0.3453], ["Mg", "2a", 0.75, 0.25, 0], ["In", "2c", 0.25, 0.25, 0.7564]], "relaxed_in": "r²SCAN", "starting_structure": "a calculated one from the Alexandria database"}, "ground_state": {"method": "r²SCAN", "program": "dft", "energy_above_hull_meV_per_atom": 8, "magnetic_order": "none"}, "notes_on_the_results": {"notes": ["The free electrons' plasma energy is 4.33 eV (5.1 across c and 2.0 along c). The plasmon is given for light polarised across c, where the crystal conducts best. With the transitions between bands, the lowest plasmon lies at 10.97 eV, where that polarisation's ε₁ rises through zero and ε₂, with the free electrons' part, is 0.19.", "Up to 8 eV, the mean ε₂ of the transitions between bands has a local peak of 30 at 1.7 eV. For light polarised across c, the ε₂ of the transitions between bands is already over 1 at 0.3 eV, the lowest energy that is looked at, so no onset is given. A clear window, in which it stays under 1 just above the plasmon, is looked for only where the plasmon lies under 5 eV.", "The absorption of a small sphere of it in water has no strong, clear peak between 0.5 and 5 eV, but rises to 149 μm² per μm³ by 5 eV. The sphere's plasmon needs ε₁ near −3.5 and a small ε₂.", "From 0.74 eV to 1.02 eV the crystal is hyperbolic: ε₁ is negative for one polarisation and positive for another, and in both larger in size than ε₂. The loss matters least at 0.97 eV, where ε is −20 + 15i across c and 27 + 21i along c. Its lower end is set by the positive ε₁, and just beyond it ε is 20 + 20i along c. Its upper end is set by the negative ε₁, and just beyond it ε is −14 + 14i across c.", "The remaining notes are on the crystal's structure and ground state.", "The crystal lies 8 meV per atom above another structure of this formula, one from OQMD in space group P-62m."]}, "run_times": {"this_property": ["r²SCAN single point with independent-particle optics (6 atoms, 384 k-points, 192-point k-mesh for the optics, 91 bands, k·p interpolation between the k-points): 51 s on 4 vCPUs (AMD EPYC)."]}}